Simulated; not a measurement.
{"formula": "Ba8Pd3Pt", "space_group": "R-3m", "property": "plasma frequency and Fermi velocity", "method": {"name": "r²SCAN+rVV10", "program": "The DFT code and BoltzTraP2 26.3.1", "known_error": "In our tests on 28 metals, its plasma frequencies missed the measured ones by 13% in the median and were mostly too high, most of all in the magnets Fe and FeSn, at 1.7 and 2.6 times the measured."}, "notes": ["BoltzTraP2 interpolated the bands from 344 irreducible k-points. The sums over the Fermi surface are at 300 K, without spin–orbit coupling. The plasma frequency is Drude's, unscreened. All electrons are taken to have one mean free path λ, which isn't calculated. Correlations that make electrons heavier are left out."], "values": {"plasma_frequency_eV": 2.36, "rms_fermi_velocity_1e5_m_per_s": 4.69, "resistivity_times_mean_free_path_1e-16_ohm_m2": 42.5, "lowest_plasma_frequency_eV": 2.33, "highest_plasma_frequency_eV": 2.37, "resistivity_times_mean_free_path_along_best_axis_1e-16_ohm_m2": 42.0, "resistivity_times_mean_free_path_along_worst_axis_1e-16_ohm_m2": 42.7}, "structure": {"cell": {"a": 9.151, "c": 22.102}, "sites": [["Ba", "6c", 0, 0, 0.2434], ["Ba", "18h", 0.1649, 0.8351, 0.5768], ["Pd", "9d", 0.5, 0, 0.5], ["Pt", "3b", 0, 0, 0.5]], "relaxed_in": "r²SCAN+rVV10", "starting_structure": "a calculated one from the Alexandria database"}, "ground_state": {"method": "r²SCAN+rVV10", "program": "dft", "energy_above_hull_meV_per_atom": 3, "magnetic_order": "none"}, "notes_on_the_results": {"notes": ["The plasma frequency is 2.37 eV in the ab plane and 2.33 along c, with a root mean square of 2.36. On their own k-mesh, these sums have 0.43 states per eV and atom at the Fermi level.", "The resistivity times λ is 42.7 × 10⁻¹⁶ Ω m² in the ab plane and 42.0 along c, with a harmonic mean of 42.5."]}, "run_times": {"this_property": ["r²SCAN+rVV10 single point with band energies, 7 runs (12 atoms, 108 k-points): from 10 s (bands at 19 k-points) to 51 s (bands at 320 k-points) on 16 vCPUs (AMD EPYC), summing to 3.4 min.", "BoltzTraP2, band interpolation and Boltzmann transport, 4 runs (12 atoms, 7 bands): from 4 s (19 irreducible k-points) to 6 s (344 irreducible k-points) on 4 vCPUs (AMD EPYC), summing to 18 s.", "Together these used 56 vCPU-minutes."]}}